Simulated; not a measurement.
{"fragment": "Rh(cyclo[CCHCHCHCH])", "formula": "RhC5H4", "face": "MnP-type RhSi(011)", "about": "Part of a network of reactions for the thermal atomic layer deposition of RhSi on itself. The slab was cut from the crystal at rev-vdW-DF2's lattice (a = 5.570, b = 3.107, c = 6.393 Å), and is 7.0 Å thick, with its lowest 50% of atoms held and Si outermost. In rev-vdW-DF2 it had the lowest surface energy of 38 endings of 9 low-index faces that aren't polar, each in its smallest cell, at chemical potentials midway between those of the film's equilibria with its two neighbouring solids. In rev-vdW-DF2's tests of this slab with Cl, CO and an adatom, a finer k-mesh than the energies' moved an energy of adsorption by up to 0.02 eV (1.2%), and more held layers by 0.05 eV (3.8%), where the percentages are of those energies' mean size. The film is taken to be this form of the crystal, though it may grow in another, or be amorphous.", "method": "Plane-wave PAW DFT. rev-vdW-DF2 made the structures and vibrations, from starts that learned potentials proposed, and r²SCAN+rVV10, optB88-vdW and RPBE are single points on those structures. optB88-vdW is close kin to rev-vdW-DF2, so their agreement shows little, and RPBE has no dispersion, so it binds large fragments too weakly. A star marks what is adsorbed. Each fragment is alone in its cell on a clean face, where a film that grows is crowded and rough. Energies are electronic, with no zero-point energy unless they say so. The slab is Rh48Si48, with its lowest 48 atoms held, in a cell of 1.58 nm² by 25 Å, with a dipole correction. Its k-mesh is 2×2 shifted for structures and 2×2 shifted for energies, which are extrapolated from a Gaussian smearing of 0.2 eV. Each energy had a search for lower electronic states. rev-vdW-DF2's also tested for a magnet, and the other methods have spin only where it found one. Free molecules and solids were relaxed in rev-vdW-DF2 too, in cells and meshes of their own, and each method has one cutoff for them and the slab. Atoms count as bonded within 1.22 times the sum of their covalent radii plus 0.1 Å, and hollows of different stacking aren't told apart. Wavenumbers are with the slab held still, so by the reduced mass the stretch of a bond to one of its atoms is too low, by up to about half where that atom is much the lighter.", "search": "The learned potential PET-MAD relaxed 112 starts, which were made by docking it at random sites. It then tried 96 changes to the lowest. Another learned potential relaxed 144 more starts. DFT relaxed 5 of the proposed structures.", "known_errors": ["Against 9 binding energies of H, O and small molecules on Ru, Rh and Ir, derived from measurements, the mean absolute error was 0.33 eV (29% of the mean size) in rev-vdW-DF2, 0.49 (43%) in r²SCAN+rVV10, 0.33 (29%) in optB88-vdW and 0.29 (25%) in RPBE. In rev-vdW-DF2, all of them were too strong. RPBE's error is mostly that of NH₃ and two alkanes, which it binds too weakly or not at all. In rev-vdW-DF2, 7 differences between them of over 0.2 eV (0.61 on average) were 25% off, and 100% had the right sign. So rev-vdW-DF2 missed our pass mark (0.2 eV and 25%, with differences under 50% off and 85% right in sign). Trends between faces are barely tested. No measured case had a halogen, a precursor or a large ligand, or was on Mo or a compound.", "In all 26 whole reactions that were checked against tabulated enthalpies (of metal halides, carbonyls and RuO₄), all four methods put the way from the gaseous precursor to the film too far uphill, by a mean 1.6 to 1.9 eV a molecule (47% to 57% of the mean size). Their spread doesn't show this error, and how it's shared among the steps is unknown.", "A random 75 early fragments were searched again, about three times as hard and from another seed. In rev-vdW-DF2 that found a state over 0.1 eV lower (3% of a mean formation energy) in 6 of them, by at most 0.8 eV. The larger ones among them had had about 50 to 65 starts on PET-MAD, where later ones have 112."], "first_starts_that_became_something_else_on_PET-MAD": {"Rh(cyclo[CCHCCHCH])* + H*": 1}, "formation_energy_eV": {"reaction": "Rh(solid) + 5 CH4(g) → Rh(cyclo[CCHCHCHCH])* + 8 H2(g)", "rev-vdW-DF2": 5.11, "r²SCAN+rVV10": 5.71, "optB88-vdW": 5.11, "RPBE": 6.43, "range": "1.32 eV, 24% of their mean size (0.60 eV without RPBE)", "signs": "agree"}, "in_rev-vdW-DF2": {"bonded": "Rh to 4 Rh and 2 Si; C to 1 Si", "bonds_to_the_slab_Å": {"Rh1–Si(s)": [2.32, 2.49], "Rh1–Rh(s)": [2.8, 2.8, 2.94, 2.96], "C2–Si(s)": [1.93]}, "own_bonds_Å": {"Rh1–C2": 2.36, "Rh1–C3": 2.3, "C2–C3": 1.45, "Rh1–C5": 2.25, "C3–C5": 1.43, "Rh1–C7": 2.25, "C5–C7": 1.43, "Rh1–C9": 2.27, "C2–C9": 1.46, "C7–C9": 1.43}, "bader_charge_e": -0.86, "bader_charges_e": {"Rh1": -0.13, "C2": -0.66, "C3": -0.08, "C5": -0.08, "C7": -0.08, "C9": -0.08}, "work_function_eV": {"clean": 4.84, "with_it": 4.42}, "d_band_centre_of_the_bonded_atoms_when_clean_eV": -2.07, "largest_move_of_a_slab_atom_Å": 0.34, "poses_and_their_eV_above_it_on_the_structures_mesh": [["Rh to 4 Rh and 2 Si; C to 1 Si", 0.0], ["Rh to 4 Rh and 2 Si; C to 1 Si", 0.41], ["Rh to 4 Rh and 2 Si; C to 1 Rh and 1 Si; C to 1 Si", 0.43], ["Rh to 3 Rh and 2 Si; C to 1 Rh and 1 Si", 0.57]], "structure_Å": "Rh1 0.00 0.00 1.01; C2 -1.83 1.23 1.87; C3 -0.57 1.76 2.37; H4 -0.23 2.78 2.23; C5 0.13 0.77 3.12; H6 1.07 0.92 3.65; C7 -0.66 -0.42 3.11; H8 -0.44 -1.35 3.63; C9 -1.83 -0.15 2.34; H10 -2.64 -0.86 2.17; Si(s) 0.03 -0.01 -1.48; Rh(s) -2.27 -0.32 -0.84; Rh(s) 2.09 1.13 -0.77; Rh(s) -0.56 2.20 -0.63; Rh(s) -0.24 -2.29 -0.59; Si(s) 1.86 -1.15 0.22; Si(s) -2.80 1.87 0.33"}, "run_times": ["a search for a fragment's poses with the learned potential PET-MAD (106 atoms): 677 s on 16 vCPUs (AMD EPYC).", "relaxations with a learned potential, and not DFT (106 atoms): 18 s on one shared H100.", "rev-vdW-DF2 relaxation of a slab, 6 runs (96 to 106 atoms): 34 to 420 s each on 16 vCPUs (AMD EPYC, Intel Xeon).", "rev-vdW-DF2 single point on a slab, with a search for lower electronic states, 3 runs (96 to 106 atoms): 30 to 244 s each on 16 vCPUs (AMD EPYC).", "r²SCAN+rVV10 single point on a slab, with a search for lower electronic states, 2 runs (96 to 106 atoms): 138 to 157 s each on 16 vCPUs (AMD EPYC).", "optB88-vdW single point on a slab, with a search for lower electronic states, 2 runs (96 to 106 atoms): 26 to 54 s each on 16 vCPUs (AMD EPYC).", "RPBE single point on a slab, with a search for lower electronic states, 2 runs (96 to 106 atoms): 19 to 24 s each on 16 vCPUs (AMD EPYC).", "rev-vdW-DF2 force constants of an adsorbate by finite differences in the DFT code, 2 runs (106 atoms): 2,140 to 2,179 s each on 16 vCPUs (Intel Xeon)."]}